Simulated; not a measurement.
{"formula": "KTlMnCl4", "space_group": "P2_1/m", "property": "orbital make-up of the electronic states", "method": {"name": "r²SCAN+U+rVV10 (U = 1.7 eV on Mn), with Löwdin's projections of the states", "program": "our DFT code", "known_error": "In our tests on eleven compounds of Cr to Ni, VASP's U, which acts on other orbitals than our DFT code's, gave the d states 1 to 9 points more of the valence edge, in one made the lowest empty state another band's, and moved the d states' centre up by up to 0.4 eV and the anion's p down by up to 0.6 in the five where those were compared, while another choice of orbitals often changes a share by 10 to 60% of itself."}, "notes": ["Our DFT code projects the states on free atoms' orbitals, made orthogonal by Löwdin's method, and our own script averages over energy, so counts and shares are approximate.", "A shell's centre is the mean energy of the middle 80% of its filled states, over all its element's atoms, and its marks are the means around their 10% and 90% points. Its count includes its share of the bonds, so a formally empty shell has one too.", "Energies are from the valence-band top, and states are counted down to −12 eV, or −17 for K 3p, Tl 6s, Tl 6p and Cl 3p. A shell may have gaps between its marks, so its centre is a mean and needn't be a level. Weight in a distant band can pull a mark far out, and the centre too.", "The U lowers the filled states of the shell that it acts on and raises the empty ones, so these figures depend on its size.", "The shares of the highest filled and the lowest empty state are means over any states that are degenerate with them. Those within 0.3 eV can differ, since a flatter band nearby can outweigh that state.", "The rest of the states lies in shells that aren't named, such as most elements' outer s, or in no orbital, as between the atoms. Most metals' empty p shells aren't projected on, so their neighbours' counts and shares take in part of that weight.", "These states are calculated without spin–orbit coupling, which would split Tl 6p.", "The remaining notes are on the crystal's structure and ground state.", "In our tests on five chlorides and bromides, the gap in r²SCAN with a U was up to 1.5 eV too narrow.", "With spin–orbit coupling a gap in r²SCAN+U+rVV10 is usually too narrow, so it needn't be nearer the real one than the gap without.", "r²SCAN+U+rVV10 can choose the wrong magnetic order, or give one to a crystal that really has none."], "structure": {"cell": {"a": 7.142, "b": 6.953, "c": 8.633, "beta": 108.6}, "sites": [["K", "2e", 0.2216, 0.25, 0.0572], ["Tl", "2e", 0.2672, 0.25, 0.5656], ["Mn", "2e", 0.7739, 0.25, 0.2013], ["Cl", "2e", 0.5827, 0.25, 0.3772], ["Cl", "2e", 0.5838, 0.25, 0.9225], ["Cl", "4f", -0.0026, 0.4937, 0.7452]], "relaxed_in": "r²SCAN+U+rVV10 (U = 1.7 eV on Mn)", "starting_structure": "a calculated one from the Alexandria database"}, "values": {"filled_shells": {"K 3p": {"electrons_per_atom": 6.0, "centre_eV": -11.9, "lower_mark_eV": -11.9, "upper_mark_eV": -11.8}, "Tl 6s": {"electrons_per_atom": 2.0, "centre_eV": -3.02, "lower_mark_eV": -4.4, "upper_mark_eV": -0.5}, "Tl 6p": {"electrons_per_atom": 0.7, "centre_eV": null, "lower_mark_eV": null, "upper_mark_eV": -1.3}, "Mn 3d": {"electrons_per_atom": 5.2, "centre_eV": -2.4, "lower_mark_eV": -3.6, "upper_mark_eV": -0.3}, "Cl 3p": {"electrons_per_atom": 5.6, "centre_eV": -1.84, "lower_mark_eV": -3.4, "upper_mark_eV": -0.6}}, "shares_within_0.3_eV_of_the_valence_band_top_percent": {"Cl 3p": 64, "Mn 3d": 28, "Tl 6s": 6, "the rest": 2}, "shares_within_0.3_eV_of_the_conduction_band_bottom_percent": {"Tl 6p": 47, "Mn 3d": 31, "Cl 3p": 6, "the rest": 16}, "shares_of_the_highest_filled_state_percent": {"Cl 3p": 62, "Mn 3d": 22, "Tl 6s": 14, "the rest": 1}, "shares_of_the_lowest_empty_state_percent": {"Tl 6p": 51, "Mn 3d": 14, "Cl 3p": 4, "the rest": 31}}, "ground_state": {"method": "r²SCAN+U+rVV10", "program": "our DFT code", "energy_above_hull_meV_per_atom": 59, "magnetic_order": "antiferromagnetic"}, "notes_on_the_results": {"notes": ["Part of Tl 6p lies far down, among the s bands, which pull its lower mark down to −14.2 eV, and can pull its centre too, which comes out at −4.74 eV, so neither is given as a value.", "The highest energy at which K 3p holds most of the states is −11.80 eV, and the next band begins 2.20 eV above that."]}, "run_times": {"this_property": ["Our DFT code, r²SCAN+U+rVV10 single point with density of states (28 atoms, 3×3×3 k-mesh, 252-point k-mesh for the density of states, spin-polarised): 3.7 min on 16 vCPUs (Intel Xeon)."]}}